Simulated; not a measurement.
{"formula": "Y3GaC", "space_group": "Imma", "property": "electric field gradients and quadrupole couplings", "method": {"name": "r²SCAN", "program": "dft", "known_error": "In our tests on 74 crystals, 83 quadrupole couplings of various elements lay typically 10% from the measured ones, and within 25% four times in five, though small ones can be far off."}, "notes": ["The gradients are for atoms at rest. Vzz is the tensor's principal value of largest size. A coupling is the size of eQVzz/h, for the isotope's tabulated quadrupole moment Q (Stone, IAEA, INDC(NDS)-0833, 2021). A site's number counts its element's sites in the structure's order."], "caution": "Some of these results are doubtful; see the notes after them.", "structure": {"cell": {"a": 6.868, "b": 9.672, "c": 6.847}, "sites": [["Y", "4e", 0, 0.25, 0.0572], ["Y", "8g", 0.25, 0.5292, 0.25], ["Ga", "4e", 0, 0.25, 0.5051], ["C", "4a", 0, 0, 0]], "relaxed_in": "r²SCAN", "starting_structure": "a guess, made by putting other elements into another crystal's structure, and relaxing or resizing it with learned potentials"}, "values": {"sites": {"Y1": {"Vzz_1e21_V_per_m2": -21.5, "asymmetry": 0.02}, "Y2": {"Vzz_1e21_V_per_m2": -22.8, "asymmetry": 0.06}, "Ga": {"Vzz_1e21_V_per_m2": -0.29, "asymmetry": 0.91, "Vzz_axis": "along a", "isotope": "69Ga", "quadrupole_coupling_size_MHz": 1.18, "highest_NQR_line_MHz": 0.668}, "C": {"Vzz_1e21_V_per_m2": -0.15, "asymmetry": 0.62}}}, "ground_state": {"method": "r²SCAN", "program": "dft", "energy_above_hull_meV_per_atom": 0, "magnetic_order": "none"}, "notes_on_the_results": {"notes": ["By Löwdin's projections, Ga's p orbital along the axis of Vzz holds 0.94 electrons, and the two across it 0.93 each on average. These counts move charge from anions to cations, so they compare only between sites with like neighbours, and to about 0.03 electron. In our tests an imbalance of under 0.2 electron followed the gradient poorly.", "At Y1, Y2 and C, a coarser mesh of k-points may change the gradient by up to a quarter, or by 0.04 × 10²¹ V/m² where it is small.", "Where the asymmetry is near 1, Vzz's sign and axis say little."]}, "run_times": {"this_property": ["r²SCAN single point with electric field gradients, 2 runs (10 atoms): 12 s (10×10×10 k-mesh) and 17 s (12×12×12 k-mesh) on 16 vCPUs (AMD EPYC).", "r²SCAN single point (10 atoms, 384 k-points): 31 s on 4 vCPUs (AMD EPYC).", "Together these used 9.8 vCPU-minutes."]}}